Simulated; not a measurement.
{"formula": "LuVO4", "space_group": "I4_1/amd", "property": "shifts of the vibrations at Γ with pressure", "method": {"name": "harmonic modes at Γ, from force constants by perturbation theory in r²SCAN, in cells with 2% less and more volume, with the shape and atoms relaxed", "program": "The DFT code, with our own scripts for the modes and their slopes", "known_error": "In our tests on 14 insulators without moments, half of 62 measured slopes, all under 10 cm⁻¹ per GPa, were met within 0.4, and nine in ten within 1.1."}, "notes": ["A Grüneisen parameter is −d ln ν/d ln V, and a slope is that times the frequency over the bulk modulus, both at zero pressure and 0 K.", "In our tests, two codes' Grüneisen parameters differed by up to 0.15 for lines above 170 cm⁻¹, and mostly by up to 0.4 for those from 90 to 150, and none under 90 was compared. For a line near 90 cm⁻¹ that pressure softens fast, they were −5.9 and −4.4.", "Polar modes are taken at their transverse frequencies.", "The remaining notes are on the crystal's structure and ground state.", "In our tests on thirteen oxides of pentavalent V, the gap in r²SCAN was from 13% narrower than the measured one to 30% wider, and more often wider."], "structure": {"origin_choice": 2, "cell": {"a": 7.017, "c": 6.214}, "sites": [["Lu", "4a", 0, 0.75, 0.125], ["V", "4b", 0, 0.25, 0.375], ["O", "16h", 0, 0.0632, 0.1995]], "relaxed_in": "r²SCAN", "starting_structure": "a measured one from the Crystallography Open Database"}, "values": {"highest_mode_slope_cm-1_per_GPa": 5.6, "highest_mode_gruneisen_parameter": 0.91, "least_gruneisen_parameter_of_modes_from_50_cm-1": -8.9, "modes": [{"frequency_cm-1": 97, "symmetry": "B1u", "allowed_in": "neither Raman nor infrared", "gruneisen_parameter": -8.9, "slope_cm-1_per_GPa": -5.8, "kinetic_energy_and_motion": "O 100%; turns VO₄ groups"}, {"frequency_cm-1": 107, "symmetry": "Eg", "allowed_in": "Raman", "gruneisen_parameter": 1.8, "slope_cm-1_per_GPa": 1.3, "kinetic_energy_and_motion": "Lu 85%"}, {"frequency_cm-1": 267, "symmetry": "B2g", "allowed_in": "Raman", "gruneisen_parameter": -0.75, "slope_cm-1_per_GPa": -1.3, "kinetic_energy_and_motion": "O 100%; bends VO₄ groups"}, {"frequency_cm-1": 269, "symmetry": "B1g", "allowed_in": "Raman", "gruneisen_parameter": 1.37, "slope_cm-1_per_GPa": 2.5, "kinetic_energy_and_motion": "O 51%, V 47%; shifts VO₄ groups"}, {"frequency_cm-1": 380, "symmetry": "A1g", "allowed_in": "Raman", "gruneisen_parameter": 0.77, "slope_cm-1_per_GPa": 2.0, "kinetic_energy_and_motion": "O 100%; bends VO₄ groups"}, {"frequency_cm-1": 397, "symmetry": "Eg", "allowed_in": "Raman", "gruneisen_parameter": 0.29, "slope_cm-1_per_GPa": 0.8, "kinetic_energy_and_motion": "O 87%; bends VO₄ groups"}, {"frequency_cm-1": 494, "symmetry": "B1g", "allowed_in": "Raman", "gruneisen_parameter": 0.81, "slope_cm-1_per_GPa": 2.7, "kinetic_energy_and_motion": "O 79%, V 21%; bends VO₄ groups"}, {"frequency_cm-1": 841, "symmetry": "B1g", "allowed_in": "Raman", "gruneisen_parameter": 1.03, "slope_cm-1_per_GPa": 5.8, "kinetic_energy_and_motion": "O 70%, V 30%; stretches V–O antisymmetrically"}, {"frequency_cm-1": 857, "symmetry": "Eg", "allowed_in": "Raman", "gruneisen_parameter": 0.93, "slope_cm-1_per_GPa": 5.4, "kinetic_energy_and_motion": "O 71%, V 28%; stretches V–O antisymmetrically"}, {"frequency_cm-1": 922, "symmetry": "A1g", "allowed_in": "Raman", "gruneisen_parameter": 0.91, "slope_cm-1_per_GPa": 5.6, "kinetic_energy_and_motion": "O 100%; stretches V–O symmetrically"}], "other_modes_as_cm-1_and_gruneisen_parameter": [[115, 1.7], [159, -1.0], [182, 1.96], [189, -1.42], [190, 2.06], [243, 1.29], [250, 3.05], [315, 0.14], [358, 0.05], [449, 0.82], [456, 0.7], [799, 1.01], [828, 1.01], [903, 0.93]], "bulk_modulus_GPa": 149, "percent_change_of_axes_for_1_percent_of_volume": {"a": 0.38, "c": 0.23}}, "measured": ["The measured highest Raman-active phonon that isn't an LO mode is 900 cm⁻¹, by Raman spectroscopy, on a single crystal (Rafailov et al., Crystals, 2020).", "A measured frequency includes anharmonicity, which a harmonic one leaves out, and a mode that the measurement doesn't see can lie higher.", "Measured: bulk modulus 147 GPa (powder, high-pressure X-ray diffraction in methanol-ethanol)."], "ground_state": {"method": "r²SCAN", "program": "dft", "energy_above_hull_meV_per_atom": 0, "magnetic_order": "none"}, "notes_on_the_results": {"notes": ["A separate calculation of its harmonic spectrum, by frozen waves, found no imaginary mode at its own wavevectors."]}, "run_times": {"this_property": ["r²SCAN relaxation in a fixed cell, 5 runs (12 atoms, 256 k-points): from 12 s (2 steps) to 20 s (4 steps) on 16 vCPUs (AMD EPYC), summing to 82 s.", "r²SCAN DFPT Γ-point phonons with their ground state, 3 runs (12 atoms, 4×4×4 k-mesh): 60 s to 3.2 min each on 16 vCPUs (AMD EPYC), summing to 5.2 min.", "Together these used 1.8 vCPU-hours."]}}